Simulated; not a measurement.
{"property": "capture of carriers at a defect's level", "host": "crystalline InGaZnO₄, with Ga and Zn ordered in rows", "formula": "InGaZnO4", "space_group": "P2/m", "defect": "W on a site of In next to an interstitial O", "symbol": "W_In–O_i", "level": "(+3/+2)", "lies_on": "site 1 of In's 2 kinds (6 O at a mean 2.19 Å in the crystal)", "method": "Every value is calculated by DFT, and not measured, in our plane-wave PAW DFT code. Each is under its method's name: the screened hybrid HSE06; DD-r²SCAN, which is r²SCAN with a share of 1/ε∞ = 0.247 of unscreened exact exchange; the middle-range hybrid HISS; or plain r²SCAN, whose gap is too narrow. The cell has 168 sites, on r²SCAN's lattice, with one mean-value k-point and smooth cutoffs centred on 510 eV (HSE06 and HISS) and 540 eV (DD-r²SCAN and r²SCAN). Each charge's start came from a search of many sites, shapes and spins in r²SCAN and HSE06, on an earlier build. HSE06 relaxed those starts. To find two states that a downhill path joins, one charge's structure is then given the other charge and relaxed. Each method relaxed both states at those spins, and followed each along the line through the minima, with closed shells kept unpolarised. Lower electronic states were searched for at both minima's structures, and not at the other points. The points take a looser SCF tolerance than the default, which moved a test's energy by under 0.2 meV. Where the carrier leaves its orbital on the defect, the difference of the two curves is extended as a straight line. Levels have Kumagai and Oba's correction (Phys. Rev. B 89, 195205), and count from that method's own band edges. The ions beyond the cell are added, as a second vibration that a point charge displaces, to the relaxation energies, Huang–Rhys factors, light, barriers and cross-sections. Cross-sections follow Alkauskas, Yan and Van de Walle (Phys. Rev. B 90, 075202), on each method's anharmonic curves. All take HSE06's electron–phonon coupling with the bands within 26 meV of the edge, uncorrected for the cell's charge, and a point charge's Sommerfeld factor at HSE06's harmonic mean mass. That analysis is by our own code. There is no spin–orbit coupling, dispersion term, vibrational entropy or narrowing of the gap by vibrations.", "lab_check": {"result": "This kind missed most of the marks that were set before it was compared with measurements. Only its levels passed. The figures are HSE06's, mostly for Si, Ge and GaN, and no gate oxide or silicon nitride was checked.", "levels": "Passed in HSE06 and DD-r²SCAN, and missed in the other two. 55 of 57 were found, and missed by 0.13 eV on average (10% of the gap), and by up to 0.67. DD-r²SCAN's missed by 0.13, HISS's by 0.18 and r²SCAN's by 0.28. Differences within a host missed by 0.14 eV, which is 90% of their mean size, though those over 0.2 eV had the right sign in 93% of pairs. The only three in oxides (Ga₂O₃ and ZnO) were all about 0.4 eV too shallow (34 to 71% of their depth). HSE06's gaps of GaN and AlN are 8% too narrow, and the other hybrids' 5 to 16% too wide. Oxides' gaps may be further off.", "relaxation_energies": "Missed. 20 were too large by 0.17 eV on average (53% of the measured mean), as an offset and not a factor, and the other hybrids' were larger still. In GaN about 0.07 eV of that comes from how the measured ones are defined. Changes within a host were good to 28%, and those over 0.1 eV had the right sign in 96% of pairs. Ten phonon energies were 37% too low, largely as they leave out the ions beyond the cell.", "light": "Missed. All 16 energies were too low, by 0.45 eV on average (17%; DD-r²SCAN's missed by 12% and HISS's by 11%) and by up to 1.3 in ZnO, though changes over 0.2 eV within a host all had the right sign. Ten widths in GaN were within 11% on average, but their order was unreliable.", "cross_sections": "Missed badly. 30 of 44 got a value. The 16 that release under three times their relaxation energy were off by a median factor of 10, and by up to 10⁵. The other 14 were off by a median factor of about 6,000, and by up to 10¹⁰ or more, nearly all too low, as were all 7 at attractive centres.", "barriers": "Missed. The cross-sections' own had a value for only 11, which missed by 0.02 eV on average, or as much as their size. Of the 16 classical barriers on the curves, 8 were under 0.1 eV, and the rest were 0.12 to 2.3 eV. So a high barrier or a small cross-section here doesn't show that the real capture is slow."}, "known_error": "A random sample, of 69 levels of 25 defects, was repeated in HSE06 in a cell about twice as large, at one k-point. In gaps over 2 eV the levels moved by 0.3% of the gap on average, the relaxation energies by 1.5% of their mean and the barriers by 5% of theirs. In narrower gaps those were 1.3%, 7% and 27%, the last mostly in a few cases. Cross-sections typically moved under twofold, but at worst by over 10⁵ (in Ge). By the later, fuller set of those repeats, about one in nine distances between the minima, and one in seven Huang–Rhys factors, moved by 10% or more. Searching 26 crossings in all coordinates changed their barriers by about 20% of their mean, and lowered 5 by over 0.1 eV. In a small cell, VASP's HSE06 repeated 172 sums of the two relaxation energies to 0.3% of their mean in the wider gaps, and to 0.5% in the narrower. In one more it ended in another electronic state, and was 55% higher. A barrier that rests on an extended curve is rough. Searching 61 defects again, with three times the random moves, found a lower state at 7 of their 183 stable charges (4%).", "definitions": "Q is the mass-weighted distance along the straight line from the higher charge's minimum (x = 0) to the lower's (x = 1). A charge's relaxation energy is its energy at the other's structure above its own minimum. Its phonon energy is from the cell's curvature along Q about that minimum, and its Huang–Rhys factor counts the phonons in its relaxation. A barrier on the curves is the least classical energy at which the two states meet, with the carrier at its band's edge. Tunnelling or a crossing off the line can make a real activation energy far lower, and a repulsive centre's field adds to it. Marcus's is (released − λ)²/4λ, for the mean relaxation energy λ, where the two are within twofold. A capture is inverted if it releases more than the final charge's relaxation energy. Light's energies are vertical ones, between the level and that band's edge. They're given where they lie in the gap and both charges keep the carrier on the defect, and don't show that it glows. A width is at half height, for a Gaussian. It takes one vibration along the line for all those in the cell, and so is narrower than they would give wherever soft and stiff ones both take part. A cross-section is for direct capture by many phonons alone, into one final structure, and is the coefficient over √(3kT/m), with the density-of-states mass. It leaves out capture through excited or hydrogen-like states, other vibrations, Auger capture and light, so a real one can be far larger. The carrier is taken to be in its band, though many oxides trap holes by themselves. A host's atom between the sites, with an empty site beside it, has sometimes just swung aside by about 1 Å, with its bonds whole. A small v is a vacancy.", "notes_with_values_in_HSE06_unless_they_name_another_method": ["Some of these results are doubtful; see the notes after them."], "band_gap_eV": {"HSE06": 3.02, "DD-r²SCAN": 4.08, "HISS": 4.04, "r²SCAN": 1.79}, "level_above_valence_band_eV": {"HSE06": 2.16, "DD-r²SCAN": 2.61, "HISS": 2.52, "r²SCAN": 1.37}, "distance_between_the_minima_u½Å": {"HSE06": 4.05, "DD-r²SCAN": 3.81, "HISS": 3.07, "r²SCAN": 4.42}, "longest_move_of_an_atom_Å": {"HSE06": 0.34, "DD-r²SCAN": 0.3, "HISS": 0.17, "r²SCAN": 0.4}, "part_of_each_relaxation_energy_from_ions_beyond_the_cell_eV": 0.26, "states": [{"charge": 3, "net_spin_μB": 0, "structure_in_HSE06": "One W lies 0.49 Å from a 6-fold site of In, with 7 O at 1.85 to 2.22 Å. One O lies 0.94 Å from a 4-fold site of O, with 1 O at 1.40 Å and 1 W at 2.00 Å. Those two atoms are 2.00 Å apart.", "relaxation_energy_eV": {"HSE06": 0.94, "DD-r²SCAN": 1.0, "HISS": 1.04, "r²SCAN": 0.84}, "phonon_energy_meV": {"HSE06": 20, "DD-r²SCAN": 22, "HISS": 28, "r²SCAN": 18}, "Huang_Rhys_factor": {"HSE06": 37.0, "DD-r²SCAN": 37.0, "HISS": 32.0, "r²SCAN": 36.0}}, {"charge": 2, "net_spin_μB": 1, "structure_in_HSE06": "One W lies 0.47 Å from a 6-fold site of In, with 7 O at 1.95 to 2.19 Å. One O lies 0.93 Å from a 4-fold site of O, with 1 O at 1.41 Å and 1 W at 2.01 Å. Those two atoms are 2.01 Å apart.", "relaxation_is_a_rough_one_from_an_extended_curve_in": "r²SCAN", "relaxation_energy_eV": {"HSE06": 1.0, "DD-r²SCAN": 1.06, "HISS": 1.1, "r²SCAN": 0.83}, "phonon_energy_meV": {"HSE06": 20, "DD-r²SCAN": 22, "HISS": 27, "r²SCAN": 18}, "Huang_Rhys_factor": {"HSE06": 40.0, "DD-r²SCAN": 41.0, "HISS": 35.0, "r²SCAN": 35.0}}], "electron_capture": {"reaction": "W_In–O_i(+3) + e⁻ → W_In–O_i(+2)", "centre": "attractive", "energy_released_eV": {"HSE06": 0.86, "DD-r²SCAN": 1.48, "HISS": 1.52, "r²SCAN": 0.42}, "barrier_rests_on_an_extended_curve_in": "DD-r²SCAN", "barrier_on_the_curves_eV": {"HSE06": 0.01, "DD-r²SCAN": 0.04, "HISS": 0.04, "r²SCAN": 0.06}, "Marcus's_barrier_eV": {"HSE06": 0.0, "DD-r²SCAN": 0.05, "HISS": 0.05, "r²SCAN": 0.05}, "emitted_light_eV": {"DD-r²SCAN": 0.41, "HISS": 0.42}, "absorbed_light_that_frees_the_carrier_eV": {"HSE06": 1.79, "DD-r²SCAN": 2.48, "HISS": 2.57, "r²SCAN": 1.26}, "direct_multiphonon_cross_section_at_300_K_cm²": {"HSE06": 1e-13, "DD-r²SCAN": 3.9e-14, "HISS": 2.6e-14, "r²SCAN": 1.6e-14}, "its_range_among_the_hybrids_in_decades": 0.6, "in_HSE06": {"coupling_eV_per_u½Å": 0.017, "coupling_taken_at": "W_In–O_i(+2)", "Sommerfeld_factor_at_300_K": 21.0, "coefficient_at_300_K_cm³_per_s": 2.4e-06, "cross_section_cm²": {"150 K": 2.4e-13, "450 K": 6.1e-14}, "its_activation_energy_near_300_K_eV": -0.03}}, "hole_capture": {"reaction": "W_In–O_i(+2) + h⁺ → W_In–O_i(+3)", "centre": "repulsive", "energy_released_eV": {"HSE06": 2.16, "DD-r²SCAN": 2.61, "HISS": 2.52, "r²SCAN": 1.37}, "Marcus's_barrier_eV": {"HSE06": 0.37, "DD-r²SCAN": 0.6, "HISS": 0.49, "r²SCAN": 0.09}, "emitted_light_eV": {"HSE06": 1.23, "DD-r²SCAN": 1.61, "HISS": 1.48, "r²SCAN": 0.53}, "its_width_at_0_K_eV": {"HSE06": 0.4, "DD-r²SCAN": 0.42, "HISS": 0.45, "r²SCAN": 0.38}, "absorbed_light_that_frees_the_carrier_eV": {"DD-r²SCAN": 3.67, "HISS": 3.62}, "doubts_on_the_cross_section": "The coupling along the line is very weak, as it is where symmetry forbids it, so other vibrations, or a band just past the edge, may carry the capture. A point charge overstates the repulsion of so heavy or weakly screened a carrier.", "direct_multiphonon_cross_section_at_300_K_cm²": {"HSE06": "under 1e-24", "DD-r²SCAN": "under 1e-24", "HISS": "under 1e-24", "r²SCAN": 2.3e-23}, "in_HSE06": {"coupling_eV_per_u½Å": 0.0019, "coupling_taken_at": "W_In–O_i(+3)", "Sommerfeld_factor_at_300_K": 1.3e-06}}, "agreement_between_methods": {"the_level_lies": {"in the gap's upper half": "HSE06, DD-r²SCAN, HISS and r²SCAN"}, "the_lower_barrier_on_the_curves_is": {"the electron's": "HSE06, DD-r²SCAN, HISS and r²SCAN"}, "the_electron's_capture_is": {"not inverted": "HSE06 and r²SCAN", "inverted": "DD-r²SCAN and HISS"}, "the_hole's_capture_is": {"inverted": "HSE06, DD-r²SCAN, HISS and r²SCAN"}, "range_of_λ_among_the_hybrids_as_percent_of_its_mean": 10}, "atoms_in_HSE06": {"orbital_that_takes_the_carrier": "By Löwdin's projections at x = 0.5 and one k-point, which can make like atoms differ, it has 66% on W1 (mostly d) and 5% on O3 (mostly p), and 1% on the half of the atoms that is furthest from the defect.", "bonds_and_near_distances_that_change_most_Å_from_+3_to_+2": ["In2–O3 2.418 → 2.229", "W1–O3 1.852 → 1.987", "O4–W1 1.877 → 1.995", "Zn2–O4 2.199 → 2.099", "In1–O4 2.305 → 2.215", "Zn1–O3 2.184 → 2.096"], "columns": "atom | place at x = 0, in Å from the defect's middle | move to x = 1, in Å | moments at x = 0 and 1, in μB | Bader charges likewise", "nearest_atoms": ["W1 | 0.48 0.28 0.83 | 0.04 0.01 -0.03 | 0.00 0.77 | 3.19 2.86", "O1 | -0.48 -0.28 -0.83 | -0.01 -0.01 0.00 | 0.00 0.00 | -0.62 -0.65", "O2 | -1.68 -0.98 -0.64 | -0.02 -0.01 -0.03 | 0.00 0.00 | -0.68 -0.69", "O3 | -1.16 1.01 1.30 | -0.08 0.07 0.00 | 0.00 0.04 | -1.19 -1.26", "O4 | 0.30 -1.53 1.30 | 0.00 -0.10 0.00 | 0.00 0.04 | -1.21 -1.26", "O5 | 2.04 1.16 1.43 | 0.07 0.06 0.04 | 0.00 0.01 | -1.22 -1.27", "O6 | 0.52 1.92 -0.45 | -0.04 0.06 0.00 | 0.00 0.01 | -1.26 -1.27", "O7 | 1.95 -0.58 -0.45 | 0.01 -0.02 0.00 | 0.00 0.01 | -1.27 -1.28", "O8 | 0.48 0.26 3.06 | 0.02 0.01 -0.06 | 0.00 0.00 | -1.29 -1.30", "Ga1 | -1.26 -0.73 -2.98 | 0.01 0.01 0.02 | 0.00 0.00 | 2.01 2.01", "O9 | 0.35 0.19 -3.17 | 0.01 0.01 0.01 | 0.00 0.00 | -1.30 -1.31", "Zn1 | -1.29 1.15 3.48 | 0.00 0.01 -0.08 | 0.00 0.00 | 1.37 1.36", "Zn2 | 0.37 -1.71 3.49 | 0.00 -0.01 -0.10 | 0.00 0.00 | 1.36 1.36", "In1 | 2.05 -2.66 0.31 | -0.03 0.00 0.03 | 0.00 0.02 | 1.99 1.98", "In2 | -1.27 3.11 0.10 | -0.01 -0.04 0.21 | 0.00 0.02 | 2.00 1.98", "O10 | -1.29 3.01 -2.54 | 0.00 -0.01 -0.34 | 0.00 0.00 | -1.34 -1.33", "Ga2 | -1.30 3.05 -5.37 | -0.01 -0.01 0.13 | 0.00 0.00 | 1.97 1.99"]}, "curves_in_HSE06": {"columns": "x | Q in u½Å | the cell's energy in eV above its own minimum, of W_In–O_i(+3) | of W_In–O_i(+2). Brackets mark a point that the curve leaves out, as one charge's electrons are changing their state there or before it, and a dash one that wasn't obtained.", "points": ["-1.35 | -5.47 | 2.696 | –", "-1.09 | -4.42 | 1.477 | –", "-0.79 | -3.20 | 0.660 | –", "-0.44 | -1.78 | 0.175 | (1.147)", "0.00 | 0.00 | 0.000 | 0.742", "0.25 | 1.01 | 0.046 | 0.420", "0.50 | 2.02 | 0.177 | 0.190", "0.75 | 3.04 | 0.387 | 0.049", "1.00 | 4.05 | 0.675 | 0.000", "1.43 | 5.78 | 1.378 | 0.163", "1.80 | 7.30 | 2.305 | 0.651", "2.13 | 8.60 | 3.469 | 1.473", "2.41 | 9.74 | 4.967 | 2.696"]}, "host_crystal": {"primitive_cell_Å": ["6.6346 0.0248 0.0275", "-1.6479 2.8543 0.0000", "1.6985 0.9806 8.6074"], "supercell_matrix": [[-2, -3, 1], [0, 3, -1], [-1, -3, -1]], "nearest_image_Å": 13.2, "means_over_directions_in_r²SCAN": {"optical_permittivity": 4.05, "static_permittivity": 11.9, "mean_longitudinal_optical_phonon_meV": 70}, "masses_of_one_band_and_valley_in_HSE06": {"electron": {"density_of_states": 0.25, "harmonic_mean": 0.25}, "hole": {"density_of_states": 2.1, "harmonic_mean": 1.7}}}, "notes_on_the_results": {"notes_with_values_in_HSE06_unless_they_name_another_method": ["This W_In–O_i(+2) lies 0.25 eV above the lowest that was found at that charge, and so is metastable. The level between the two charges' lowest states is at 1.91 eV from the valence band's edge.", "W_In–O_i(+2) is never the lowest charge (a negative U), by at least 0.45 eV: +3 and +1 are equal at 1.46 eV from the valence band's edge."]}, "run_times": ["HSE06 relaxation and search for lower electronic states in our DFT code, 4 runs (169 atoms): 29 to 42 s each on one H100.", "HSE06 in our DFT code: both charges' relaxations, the points of both curves, and the searches for lower electronic states (169 atoms): 229 s on one H100.", "HSE06 relaxation of the perfect supercell, and band edges in the primitive cell, in our DFT code (168 atoms): 20 s on one H200.", "HSE06 electron–phonon couplings with the band edges in our DFT code (169 atoms): 162 s on one H100.", "DD-r²SCAN in our DFT code: both charges' relaxations, the points of both curves, and the searches for lower electronic states (169 atoms): 299 s on one H100.", "DD-r²SCAN relaxation of the perfect supercell, and band edges in the primitive cell, in our DFT code (168 atoms): 27 s on one H200.", "HISS in our DFT code: both charges' relaxations, the points of both curves, and the searches for lower electronic states (169 atoms): 304 s on one H100.", "HISS relaxation of the perfect supercell, and band edges in the primitive cell, in our DFT code (168 atoms): 41 s on one H200.", "r²SCAN in our DFT code: both charges' relaxations, the points of both curves, and the searches for lower electronic states (169 atoms): 1,194 s on 32 vCPUs (AMD EPYC 9755).", "r²SCAN relaxation of the perfect supercell, and band edges in the primitive cell, in our DFT code (168 atoms): 18 s on 32 vCPUs (AMD EPYC)."]}